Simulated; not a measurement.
{"formula": "YMo6S8", "space_group": "R-3", "property": "surface energy and work function", "of": {"face": "(1 0 -1 1)", "termination": "half a plane of Y, with S at 0.82 Å beneath it as cut"}, "method": {"name": "r²SCAN on a slab", "program": "dft", "known_error": "In our r²SCAN tests, work functions were 0.2 eV too low on average and up to 0.7 (37 faces of 16 crystals), and five elements' mean surface energies within 21% of measurement; compounds' are untested."}, "notes": ["The surface stress is rough: in our test on one face of a metal, it went from 0.8 to 1.9 N/m with the mesh and the thickness.", "The cut leaves half of one plane on each side, and a face that ends in a whole plane can have very different values.", "The cut breaks 9.5 Y–S (2.70 to 3.00 Å), 4.8 Mo–S (2.59 Å) and 2.4 Mo–Mo (3.21 Å) bonds per nm², for the two new faces together.", "The slab is bare and stoichiometric. A learned potential (PET-OMat) chose its cut and starting positions, from which r²SCAN relaxed it, with its middle held. A reconstruction may have been missed, and no other thickness was tried."], "caution": "Some of these results are doubtful; see the notes after them.", "structure": {"cell": {"a": 9.141, "c": 11.316}, "sites": [["Y", "3a", 0, 0, 0], ["Mo", "18f", 0.0177, 0.1753, 0.4023], ["S", "6c", 0, 0, 0.2382], ["S", "18f", 0.0013, 0.622, 0.7488]], "relaxed_in": "r²SCAN", "starting_structure": "a calculated one from the Materials Project", "slab": {"atoms": 60, "thickness_A": 13.0, "surface_cell": {"a": 6.49, "b": 12.97, "gamma": 89.6}}}, "values": {"surface_energy_J_per_m2": 0.63, "work_function_eV": 4.8, "tensile_surface_stress_averaged_over_directions_N_per_m": -2.2, "outer_atoms_move_out_from_slab_middle_A": {"Y": -1.71}}, "ground_state": {"method": "r²SCAN", "program": "dft", "energy_above_hull_meV_per_atom": 0, "magnetic_order": "none"}, "notes_on_the_results": {"notes": ["Relaxing forms new Y–S bonds of 2.68 Å in place of severed ones.", "It moves Y atoms by up to 1.8 Å, so the values are of a face that has rearranged, and may no longer end as it was cut.", "The remaining notes are on the crystal's structure and ground state.", "The ground state's Fermi level lies about 0.2 eV below a gap of about 1.1 eV, with 1 hole between them for every 15 atoms."]}, "run_times": {"this_property": ["The learned potential PET-OMat, first guess at the structure, which DFT may not use (15 atoms): 10 s on 4 vCPUs (AMD EPYC).", "The learned potential PET-OMat, screening and relaxations of candidate slabs, 3 runs (at most 112 atoms): from 88 s (1 face) to 5.0 min (15 faces) on 16 vCPUs, summing to 8.0 min.", "r²SCAN relaxation in a fixed cell, 3 runs (cell with vacuum): from 77 s (45 atoms, 24 k-points, 6 steps) to 1.7 min (60 atoms, 18 k-points, 8 steps) on 16 vCPUs (AMD EPYC), summing to 4.3 min.", "r²SCAN single point, 6 runs: from 40 s (15 atoms, 810 k-points) to 2.5 min (60 atoms, 45 k-points, cell with vacuum) on 16 vCPUs (AMD EPYC), summing to 8.1 min.", "Together these used 5.4 vCPU-hours.", "These runs were for 3 cuts of its faces together."]}}